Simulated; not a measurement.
{"formula": "Sr2Pd3Au", "space_group": "R-3m", "property": "electric field gradients and quadrupole couplings", "method": {"name": "r²SCAN", "program": "our DFT code", "known_error": "These runs use's own PAW data, which differ from the ground state's."}, "notes": ["The gradients are for atoms at rest. Vzz is the tensor's principal value of largest size. A coupling is the size of eQVzz/h, for the isotope's tabulated quadrupole moment Q (Stone, IAEA, INDC(NDS)-0833, 2021).", "Spin–orbit coupling is left out, which can move the gradients at and beside Au. In our tests it moved some heavy elements' by next to nothing, and Bi's in Bi₂Se₃ by over half."], "caution": "Some of these results are doubtful; see the notes after them.", "values": {"sites": {"Sr": {"Vzz_1e21_V_per_m2": 0.19, "asymmetry": 0.0, "isotope": "87Sr", "quadrupole_coupling_size_MHz": 1.4, "highest_NQR_line_MHz": 0.233}, "Pd": {"Vzz_1e21_V_per_m2": -11.5, "asymmetry": 0.11, "isotope": "105Pd", "quadrupole_coupling_size_MHz": 183, "highest_NQR_line_MHz": 54.8}, "Au": {"Vzz_1e21_V_per_m2": -32.7, "asymmetry": 0.0, "Vzz_axis": "along c", "isotope": "197Au", "quadrupole_coupling_size_MHz": 433, "highest_NQR_line_MHz": 216}}}, "structure": {"cell": {"a": 5.645, "c": 13.58}, "sites": [["Sr", "6c", 0, 0, 0.3751], ["Pd", "9d", 0.5, 0, 0.5], ["Au", "3a", 0, 0, 0]], "relaxed_in": "r²SCAN", "starting_structure": "a calculated one from the Alexandria database"}, "ground_state": {"method": "r²SCAN", "program": "our DFT code", "energy_above_hull_meV_per_atom": 0, "magnetic_order": "none"}, "notes_on_the_results": {"notes": ["By Löwdin's projections in our DFT code, Au's d orbitals hold 9.65 electrons, and dxy + dx²−y² − (dxz + dyz)/2 − dz² is +0.02, with z along the axis of Vzz. These counts move charge from anions to cations, so they compare only between sites with like neighbours, and to about 0.03 electron. A positive imbalance makes Vzz more positive, but uneven p orbitals, which aren't counted, often outweigh it.", "The gradient at Pd is what is left of large parts that cancel. In our repeats of gradients over 0.3 × 10²¹ V/m² that passed our other checks, our DFT code's and VASP's sizes differed by over a quarter at 3 of 36 sites of Pd.", "The gradient at Au is less sure than the known error says. Those of linear gold(I) were 11 to 38% too small, and those of square-planar gold(III) up to 1.9 mm/s off, most of all where the measured one is near zero.", "At Sr and Pd, a coarser mesh of k-points may change the gradient by up to a quarter, or by 0.04 × 10²¹ V/m² where it is small."]}, "run_times": {"this_property": ["Our DFT code, r²SCAN single point with electric field gradients (6 atoms, 15×15×15 k-mesh): 2.5 min on 4 vCPUs (Intel Xeon).", "Our DFT code, r²SCAN single point with electric field gradients on a coarser k-mesh as a check (6 atoms, 12×12×12 k-mesh): 26 s on 4 vCPUs (Intel Xeon).", "Our DFT code, r²SCAN single point (6 atoms, 9×9×9 k-mesh): 20 s on 4 vCPUs (AMD EPYC).", "Together these used 13 vCPU-minutes."]}}